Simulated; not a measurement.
{"pair": "Y–Hf", "atomic_numbers": [39, 72], "series": ["Short-range repulsion between Y and another atom", "Short-range repulsion between Hf and another atom"], "about": "The energy of two neutral atoms as they're pushed together, over that of the separate atoms in the same method. It sets how an ion scatters and slows in plasma etching, sputtering and implantation. Each value is that of the lowest electronic state found with the nuclei at rest. A real collision can be too fast to stay in that state, and can eject electrons, and in a solid the neighbours change the last few eV.", "method": "All-electron calculations in PySCF, spin-unrestricted, with scalar relativity (spin-free X2C), Gaussian nuclei, density fitting and no spin–orbit coupling. The basis is Dyall's uncontracted all-electron triple-zeta one, to which we added even-tempered diffuse functions, and d and f functions in its gaps. It has no counterpoise correction. Of the functionals, r²SCAN is the main one, and only ωB97M-V has a term for dispersion.", "search": "At each distance r²SCAN searched the spins and the numbers of filled σ, π, δ and φ orbitals, in the like double-zeta basis, with real orbitals and the symmetry C2v. It moved one electron at a time, tried the neighbouring distances' configurations and orbitals, and tried opposite spins on the two atoms. The other methods ranked up to twelve of its configurations within 2 eV of its lowest, in that basis. Its own lowest few and each of theirs were then run in the triple-zeta basis, where each method gives its lowest. They all start from r²SCAN's orbitals, so they can miss a state that it puts higher or lacks, as where Hartree–Fock would part the two spins further, or slide into another of the same symmetry. No solution's stability was tested, so one may be a saddle point, and too high. For each free atom, up to eight within 2 eV were run in every method. A d-block atom was also run from every high-spin filling of its s and d orbitals, and of their hybrids. Under about 100 eV, Hartree–Fock then made a like search of its own for the pair, and gives the lower of its two results. MP2 and CCSD(T) weren't run on that search's states.", "correlated_methods": "CCSD(T) is unrestricted MP2 in the triple-zeta basis, plus the difference between CCSD(T) and MP2 in the double-zeta one, without its highest empty orbitals. For the pair it's the lowest over the configurations that are lowest in r²SCAN, ωB97M-V or MP2. A run with an amplitude over 0.6 has broken down, and isn't counted, for the pair or for an atom. CCSD(T) also needs the same Hartree–Fock determinant in both bases. So under 100 eV it isn't given where a jump in the difference between their MP2 correlation energies suggests otherwise, as at about 0.2% of points. MP2 and CCSD(T) correlate the outer 37 of the 111 electrons, and are given only at distances where a gap still lies between those and the rest. In MP2 tests of four heavy pairs that freeze shallow shells, that raised the repulsion by up to 4% at 20 to 110 eV, and by up to 16% at a few eV.", "formulas": "ZBL, Kr–C and Molière aren't calculations of this pair. They're the general screened Coulomb formulas that simulators of sputtering and implantation use, with the last two on Firsov's screening length, as in SDTrimSP's manual (Mutzke et al., report IPP 2019-02).", "numerical_checks": "A sample of 89 pairs was searched again, about twice as widely. Atoms with open d shells are the hardest to search, and there is one such atom in 39 of those pairs, and two in 14. Of the sample's 1845 distances, the second search was over 0.05 eV lower at 5 (at worst by 0.08 eV, for Mg–La at 2.2 Å, or 4% of its energy of 2.11 eV), and the first at 4 (at worst by 0.12 eV, for Br–Zr at 2 Å, or 7.1% of its energy of -1.67 eV). At 24 test geometries of 12 pairs, a much finer grid, exact integrals on the same density, and dropping fewer nearly dependent functions each moved r²SCAN's repulsion by at most 0.004 eV, and at most 0.7%.", "lab_check": "This sort of pair hasn't been checked against measurements, which we have only for pairs of noble gases. Pairs of noble gases missed our check against 26 curves of 14 pairs, which were fitted to the scattering of fast beams between 1954 and 1974, and mostly come from one review (Leonas, Sov. Phys. Usp. 15, 266 (1973)). At the middles of those curves, from 0.4 to 78 eV, r²SCAN's closest approach is off by a mean 5.4% (the mark was 5%, the signed mean is +3.7% and the worst 13%), CCSD(T)'s by 5.4% and the ZBL formula's by 9.7%. In its changes between pairs, of a mean 0.61 Å, r²SCAN is off by 21% (the mark was a third), with the right sign in 219 of the 222 over 0.1 Å.", "doubts": ["All the methods lack spin–orbit coupling, which is strong in Hf. In rough tests of six pairs with W, Pt, Pb or Bi (smeared r²SCAN without spin, in the double-zeta basis), it raised the repulsion by 8 to 48% at 2 to 5 eV, and moved it by up to 5% near 35 eV, and by at most 0.6% over 200 eV. So the last few eV are probably too low, and the free atom's spin needn't be the real one's.", "Some of these results are doubtful; see the notes after them."], "free_atoms_in_r²SCAN": {"Y": {"spin": 1, "highest_filled_level_eV": -3.2}, "Hf": {"spin": 2, "highest_filled_level_eV": -3.78}}, "energies_eV": [{"distance_Å": 0.35, "r²SCAN": 9490.2, "LDA": 9471.2, "PBE0": 9484.9, "ωB97M-V": 9490.6, "Hartree–Fock": 9491.6, "ZBL": 10476.5, "Kr–C": 9479.0, "Molière": 10807.1}, {"distance_Å": 0.4, "r²SCAN": 6501.4, "LDA": 6485.3, "PBE0": 6497.8, "ωB97M-V": 6502.6, "Hartree–Fock": 6506.4, "MP2": 6506.2, "CCSD(T)": 6507.3, "ZBL": 7208.8, "Kr–C": 6464.0, "Molière": 7709.2}, {"distance_Å": 0.45, "r²SCAN": 4581.9, "LDA": 4568.3, "PBE0": 4579.4, "ωB97M-V": 4583.2, "Hartree–Fock": 4587.8, "MP2": 4586.0, "CCSD(T)": 4587.5, "ZBL": 5101.0, "Kr–C": 4527.6, "Molière": 5615.4}, {"distance_Å": 0.5, "r²SCAN": 3261.1, "LDA": 3249.7, "PBE0": 3259.2, "ωB97M-V": 3262.3, "Hartree–Fock": 3266.1, "MP2": 3263.4, "CCSD(T)": 3265.3, "ZBL": 3692.1, "Kr–C": 3242.3, "Molière": 4153.6}, {"distance_Å": 0.6, "r²SCAN": 1700.2, "LDA": 1692.5, "PBE0": 1699.2, "ωB97M-V": 1701.2, "Hartree–Fock": 1702.7, "MP2": 1698.1, "CCSD(T)": 1700.5, "ZBL": 2038.7, "Kr–C": 1752.7, "Molière": 2347.9}, {"distance_Å": 0.7, "r²SCAN": 960.0, "LDA": 954.1, "PBE0": 959.7, "ωB97M-V": 961.3, "Hartree–Fock": 963.6, "MP2": 957.8, "CCSD(T)": 960.5, "ZBL": 1186.7, "Kr–C": 999.2, "Molière": 1368.2}, {"distance_Å": 0.8, "r²SCAN": 574.2, "LDA": 569.2, "PBE0": 574.2, "ωB97M-V": 575.6, "Hartree–Fock": 579.4, "MP2": 572.3, "CCSD(T)": 575.4, "ZBL": 718.5, "Kr–C": 591.7, "Molière": 814.6}, {"distance_Å": 0.9, "r²SCAN": 352.5, "LDA": 348.2, "PBE0": 352.9, "ωB97M-V": 354.6, "Hartree–Fock": 359.4, "MP2": 350.5, "CCSD(T)": 354.1, "ZBL": 448.8, "Kr–C": 360.3, "Molière": 492.7}, {"distance_Å": 1.0, "r²SCAN": 219.9, "LDA": 216.2, "PBE0": 220.5, "ωB97M-V": 222.0, "Hartree–Fock": 227.3, "MP2": 217.8, "CCSD(T)": 221.6, "ZBL": 287.7, "Kr–C": 223.8, "Molière": 301.8}, {"distance_Å": 1.1, "r²SCAN": 139.2, "LDA": 136.0, "PBE0": 139.9, "ωB97M-V": 141.1, "Hartree–Fock": 146.9, "MP2": 137.3, "CCSD(T)": 140.9, "ZBL": 188.8, "Kr–C": 141.2, "Molière": 186.7}, {"distance_Å": 1.2, "r²SCAN": 89.34, "LDA": 86.86, "PBE0": 90.03, "ωB97M-V": 91.23, "Hartree–Fock": 96.2, "MP2": 88.12, "CCSD(T)": 91.29, "ZBL": 126.4, "Kr–C": 90.08, "Molière": 116.5}, {"distance_Å": 1.3, "r²SCAN": 57.72, "LDA": 55.53, "PBE0": 58.36, "ωB97M-V": 59.51, "Hartree–Fock": 64.16, "MP2": 56.72, "CCSD(T)": 59.61, "ZBL": 86.24, "Kr–C": 58.0, "Molière": 73.19}, {"distance_Å": 1.4, "r²SCAN": 37.43, "LDA": 35.19, "PBE0": 37.8, "ωB97M-V": 38.75, "Hartree–Fock": 43.13, "MP2": 36.44, "CCSD(T)": 39.05, "ZBL": 59.85, "Kr–C": 37.62, "Molière": 46.25}, {"distance_Å": 1.5, "r²SCAN": 23.9, "LDA": 21.77, "PBE0": 24.14, "ωB97M-V": 25.08, "Hartree–Fock": 28.89, "MP2": 22.98, "CCSD(T)": 25.31, "ZBL": 42.17, "Kr–C": 24.54, "Molière": 29.38}, {"distance_Å": 1.6, "r²SCAN": 14.97, "LDA": 12.91, "PBE0": 15.13, "ωB97M-V": 15.95, "Hartree–Fock": 19.39, "MP2": 14.12, "CCSD(T)": 16.15, "ZBL": 30.13, "Kr–C": 16.09, "Molière": 18.75}, {"distance_Å": 1.8, "r²SCAN": 4.954, "LDA": 3.216, "PBE0": 5.07, "ωB97M-V": 5.847, "Hartree–Fock": 8.908, "MP2": 4.389, "CCSD(T)": 5.817, "ZBL": 15.95, "Kr–C": 7.005, "Molière": 7.719}, {"distance_Å": 2.0, "r²SCAN": 0.775, "LDA": -0.723, "PBE0": 0.822, "ωB97M-V": 1.397, "Hartree–Fock": 4.041, "MP2": 0.748, "ZBL": 8.773, "Kr–C": 3.089, "Molière": 3.218}, {"distance_Å": 2.2, "r²SCAN": -0.897, "LDA": -2.221, "PBE0": -0.794, "ωB97M-V": -0.163, "Hartree–Fock": 1.873, "MP2": -0.589, "ZBL": 4.971, "Kr–C": 1.376, "Molière": 1.355}, {"distance_Å": 2.4, "r²SCAN": -1.419, "LDA": -2.54, "PBE0": -1.293, "ωB97M-V": -0.752, "Hartree–Fock": 0.522, "MP2": -0.9, "CCSD(T)": -1.062, "ZBL": 2.88, "Kr–C": 0.618, "Molière": 0.575}], "closest_approach": {"about": "The turning point of a head-on collision with that energy in the centre-of-mass frame, by interpolating each method's energies.", "values": [{"energy_eV": 1, "distance_Å": {"r²SCAN": 1.983, "LDA": 1.889, "PBE0": 1.986, "ωB97M-V": 2.035, "Hartree–Fock": 2.309, "MP2": 1.977, "ZBL": 2.805, "Kr–C": 2.28, "Molière": 2.271}, "formulas'_errors_in_%_of_r²SCAN's_distance": {"ZBL": 41.4, "Kr–C": 15.0, "Molière": 14.5}, "of_the_methods_but_Hartree–Fock": {"spread_in_%_of_r²SCAN's_distance": 7.4, "against_ZBL": "all stop the atoms closer together"}}, {"energy_eV": 3, "distance_Å": {"r²SCAN": 1.872, "LDA": 1.807, "PBE0": 1.875, "ωB97M-V": 1.904, "Hartree–Fock": 2.082, "MP2": 1.855, "ZBL": 2.385, "Kr–C": 2.007, "Molière": 2.016}, "formulas'_errors_in_%_of_r²SCAN's_distance": {"ZBL": 27.4, "Kr–C": 7.2, "Molière": 7.7}, "of_the_methods_but_Hartree–Fock": {"spread_in_%_of_r²SCAN's_distance": 5.1, "against_ZBL": "all stop the atoms closer together"}}, {"energy_eV": 10, "distance_Å": {"r²SCAN": 1.678, "LDA": 1.644, "PBE0": 1.681, "ωB97M-V": 1.697, "Hartree–Fock": 1.77, "MP2": 1.664, "CCSD(T)": 1.697, "ZBL": 1.955, "Kr–C": 1.714, "Molière": 1.741}, "formulas'_errors_in_%_of_r²SCAN's_distance": {"ZBL": 16.5, "Kr–C": 2.1, "Molière": 3.7}, "of_the_methods_but_Hartree–Fock": {"spread_in_%_of_r²SCAN's_distance": 3.2, "against_ZBL": "all stop the atoms closer together"}}, {"energy_eV": 30, "distance_Å": {"r²SCAN": 1.45, "LDA": 1.434, "PBE0": 1.452, "ωB97M-V": 1.459, "Hartree–Fock": 1.491, "MP2": 1.443, "CCSD(T)": 1.461, "ZBL": 1.601, "Kr–C": 1.453, "Molière": 1.495}, "formulas'_errors_in_%_of_r²SCAN's_distance": {"ZBL": 10.5, "Kr–C": 0.2, "Molière": 3.1}, "of_the_methods_but_Hartree–Fock": {"spread_in_%_of_r²SCAN's_distance": 1.9, "against_ZBL": "all stop the atoms closer together"}}, {"energy_eV": 100, "distance_Å": {"r²SCAN": 1.174, "LDA": 1.168, "PBE0": 1.176, "ωB97M-V": 1.179, "Hartree–Fock": 1.191, "MP2": 1.171, "CCSD(T)": 1.179, "ZBL": 1.261, "Kr–C": 1.177, "Molière": 1.233}, "formulas'_errors_in_%_of_r²SCAN's_distance": {"ZBL": 7.4, "Kr–C": 0.2, "Molière": 5.0}, "of_the_methods_but_Hartree–Fock": {"spread_in_%_of_r²SCAN's_distance": 0.9, "against_ZBL": "all stop the atoms closer together"}}, {"energy_eV": 300, "distance_Å": {"r²SCAN": 0.934, "LDA": 0.931, "PBE0": 0.934, "ωB97M-V": 0.935, "Hartree–Fock": 0.939, "MP2": 0.932, "CCSD(T)": 0.935, "ZBL": 0.99, "Kr–C": 0.938, "Molière": 1.001}, "formulas'_errors_in_%_of_r²SCAN's_distance": {"ZBL": 6.1, "Kr–C": 0.4, "Molière": 7.2}, "of_the_methods_but_Hartree–Fock": {"spread_in_%_of_r²SCAN's_distance": 0.5, "against_ZBL": "all stop the atoms closer together"}}, {"energy_eV": 1000, "distance_Å": {"r²SCAN": 0.692, "LDA": 0.691, "PBE0": 0.692, "ωB97M-V": 0.693, "Hartree–Fock": 0.693, "MP2": 0.692, "CCSD(T)": 0.693, "ZBL": 0.733, "Kr–C": 0.7, "Molière": 0.76}, "formulas'_errors_in_%_of_r²SCAN's_distance": {"ZBL": 5.9, "Kr–C": 1.1, "Molière": 9.8}, "of_the_methods_but_Hartree–Fock": {"spread_in_%_of_r²SCAN's_distance": 0.2, "against_ZBL": "all stop the atoms closer together"}}, {"energy_eV": 3000, "distance_Å": {"r²SCAN": 0.512, "LDA": 0.512, "PBE0": 0.512, "ωB97M-V": 0.512, "Hartree–Fock": 0.513, "MP2": 0.512, "CCSD(T)": 0.513, "ZBL": 0.534, "Kr–C": 0.512, "Molière": 0.556}, "formulas'_errors_in_%_of_r²SCAN's_distance": {"ZBL": 4.2, "Kr–C": -0.1, "Molière": 8.6}, "of_the_methods_but_Hartree–Fock": {"spread_in_%_of_r²SCAN's_distance": 0.1, "against_ZBL": "all stop the atoms closer together"}}]}, "momentum_transfer_cross_section": {"about": "The classical scattering integral of 1 − cos θ over the impact area, at that energy in the centre-of-mass frame, by our own quadrature. A calculated curve counts only where it's positive, so the pair's attraction is left out. The nuclear stopping is the energy that the moving atom loses to one at rest, integrated over the impact area, and so is that area times half its loss in a head-on collision. It's for the elements' mean masses, and leaves out electronic stopping.", "values": [{"energy_eV": 100, "area_Å²": {"r²SCAN": 4.97, "LDA": 4.92, "PBE0": 4.99, "ωB97M-V": 5.02, "MP2": 4.94, "ZBL": 5.75, "Kr–C": 4.94, "Molière": 5.35}, "formulas'_errors_in_%_of_r²SCAN's_area": {"ZBL": 15.7, "Kr–C": -0.7, "Molière": 7.6}, "nuclear_stopping": {"Y on Hf": {"energy_in_the_laboratory_eV": 150, "eV_Å²": {"r²SCAN": 331.0, "ZBL": 382.0}}, "Hf on Y": {"energy_in_the_laboratory_eV": 301, "eV_Å²": {"r²SCAN": 664.0, "ZBL": 768.0}}}}, {"energy_eV": 300, "area_Å²": {"r²SCAN": 3.21, "LDA": 3.19, "PBE0": 3.22, "ωB97M-V": 3.23, "MP2": 3.2, "ZBL": 3.62, "Kr–C": 3.22, "Molière": 3.62}, "formulas'_errors_in_%_of_r²SCAN's_area": {"ZBL": 12.5, "Kr–C": 0.3, "Molière": 12.6}, "nuclear_stopping": {"Y on Hf": {"energy_in_the_laboratory_eV": 449, "eV_Å²": {"r²SCAN": 641.0, "ZBL": 721.0}}, "Hf on Y": {"energy_in_the_laboratory_eV": 902, "eV_Å²": {"r²SCAN": 1290.0, "ZBL": 1450.0}}}}, {"energy_eV": 1000, "area_Å²": {"r²SCAN": 1.83, "LDA": 1.82, "PBE0": 1.83, "ωB97M-V": 1.83, "MP2": 1.83, "ZBL": 2.04, "Kr–C": 1.86, "Molière": 2.17}, "formulas'_errors_in_%_of_r²SCAN's_area": {"ZBL": 11.7, "Kr–C": 1.5, "Molière": 18.5}, "nuclear_stopping": {"Y on Hf": {"energy_in_the_laboratory_eV": 1498, "eV_Å²": {"r²SCAN": 1220.0, "ZBL": 1360.0}}, "Hf on Y": {"energy_in_the_laboratory_eV": 3008, "eV_Å²": {"r²SCAN": 2440.0, "ZBL": 2730.0}}}}, {"energy_eV": 3000, "area_Å²": {"r²SCAN": 1.02, "LDA": 1.02, "PBE0": 1.02, "ωB97M-V": 1.02, "MP2": 1.02, "ZBL": 1.12, "Kr–C": 1.03, "Molière": 1.22}, "formulas'_errors_in_%_of_r²SCAN's_area": {"ZBL": 10.5, "Kr–C": 1.3, "Molière": 20.3}, "nuclear_stopping": {"Y on Hf": {"energy_in_the_laboratory_eV": 4494, "eV_Å²": {"r²SCAN": 2030.0, "ZBL": 2240.0}}, "Hf on Y": {"energy_in_the_laboratory_eV": 9023, "eV_Å²": {"r²SCAN": 4080.0, "ZBL": 4500.0}}}}]}, "electronic_states": {"about": "In r²SCAN. The screening is the energy as a share of the bare nuclei's repulsion. The spin is the excess of electrons with one spin over those with the other, or 2S. Where S² is well over S(S + 1), the determinant mixes several spin states, and its spin needn't be the true ground state's. Other methods' spins are given where their lowest configuration's differs. A dipole is positive if the second atom's end is. The next configuration's energy is over the lowest's, and is given only where one that was run lies within 1 eV. It has to differ in its numbers of σ, π, δ or φ electrons, or of doubly filled orbitals.", "values": [{"distance_Å": 0.35, "screening": 0.0821, "electrons": "40 σ, 46 π, 21 δ, 4 φ", "spin": 3, "S²": 3.76, "highest_filled_level_eV": -3.48, "dipole_D": -2.23, "starts_tried": 16}, {"distance_Å": 0.4, "screening": 0.0643, "electrons": "40 σ, 47 π, 20 δ, 4 φ", "spin": 1, "S²": 0.76, "highest_filled_level_eV": -4.05, "dipole_D": -0.03, "starts_tried": 15}, {"distance_Å": 0.45, "screening": 0.051, "electrons": "40 σ, 47 π, 20 δ, 4 φ", "spin": 1, "S²": 0.76, "highest_filled_level_eV": -4.76, "dipole_D": 2.82, "next_configuration_eV": 0.82, "starts_tried": 14}, {"distance_Å": 0.5, "screening": 0.0403, "electrons": "40 σ, 47 π, 20 δ, 4 φ", "spin": 1, "S²": 0.79, "highest_filled_level_eV": -5.12, "dipole_D": -0.54, "next_configuration_eV": 0.97, "starts_tried": 12}, {"distance_Å": 0.6, "screening": 0.0252, "electrons": "40 σ, 47 π, 20 δ, 4 φ", "spin": 1, "S²": 0.76, "highest_filled_level_eV": -5.28, "dipole_D": -1.79, "next_configuration_eV": 0.61, "starts_tried": 12}, {"distance_Å": 0.7, "screening": 0.0166, "electrons": "40 σ, 47 π, 20 δ, 4 φ", "spin": 1, "S²": 0.76, "highest_filled_level_eV": -4.95, "dipole_D": -1.73, "next_configuration_eV": 0.99, "starts_tried": 12}, {"distance_Å": 0.8, "screening": 0.0114, "electrons": "40 σ, 47 π, 20 δ, 4 φ", "spin": 1, "S²": 0.75, "highest_filled_level_eV": -4.52, "dipole_D": -1.38, "next_configuration_eV": 0.72, "starts_tried": 13}, {"distance_Å": 0.9, "screening": 0.00785, "electrons": "41 σ, 46 π, 20 δ, 4 φ", "spin": 3, "S²": 3.76, "highest_filled_level_eV": -4.77, "dipole_D": -0.38, "next_configuration_eV": 0.61, "starts_tried": 17}, {"distance_Å": 1.0, "screening": 0.00544, "electrons": "42 σ, 45 π, 20 δ, 4 φ", "spin": 1, "S²": 0.76, "highest_filled_level_eV": -4.24, "dipole_D": -0.25, "spin_in_other_methods": {"Hartree–Fock": 3}, "next_configuration_eV": 0.24, "starts_tried": 15}, {"distance_Å": 1.1, "screening": 0.00379, "electrons": "42 σ, 45 π, 20 δ, 4 φ", "spin": 1, "S²": 0.76, "highest_filled_level_eV": -4.0, "dipole_D": -0.38, "next_configuration_eV": 0.5, "starts_tried": 16}, {"distance_Å": 1.2, "screening": 0.00265, "electrons": "42 σ, 46 π, 19 δ, 4 φ", "spin": 3, "S²": 3.76, "highest_filled_level_eV": -4.09, "dipole_D": -0.43, "next_configuration_eV": 0.53, "starts_tried": 17}, {"distance_Å": 1.3, "screening": 0.00186, "electrons": "42 σ, 46 π, 19 δ, 4 φ", "spin": 3, "S²": 3.76, "highest_filled_level_eV": -3.27, "dipole_D": -0.47, "next_configuration_eV": 0.57, "starts_tried": 16}, {"distance_Å": 1.4, "screening": 0.0013, "electrons": "42 σ, 46 π, 19 δ, 4 φ", "spin": 3, "S²": 3.76, "highest_filled_level_eV": -2.73, "dipole_D": -0.53, "spin_in_other_methods": {"Hartree–Fock": 5}, "next_configuration_eV": 0.07, "starts_tried": 22}, {"distance_Å": 1.5, "screening": 0.000887, "electrons": "42 σ, 47 π, 18 δ, 4 φ", "spin": 3, "S²": 3.77, "highest_filled_level_eV": -2.79, "dipole_D": -0.66, "spin_in_other_methods": {"Hartree–Fock": 5}, "next_configuration_eV": 0.31, "starts_tried": 19}, {"distance_Å": 1.6, "screening": 0.000592, "electrons": "42 σ, 47 π, 18 δ, 4 φ", "spin": 3, "S²": 3.78, "highest_filled_level_eV": -2.77, "dipole_D": -0.86, "spin_in_other_methods": {"LDA": 1, "PBE0": 1, "ωB97M-V": 1, "Hartree–Fock": 5, "MP2": 1, "CCSD(T)": 1}, "next_configuration_eV": 0.02, "starts_tried": 22}, {"distance_Å": 1.8, "screening": 0.000221, "electrons": "42 σ, 48 π, 17 δ, 4 φ", "spin": 1, "S²": 0.77, "highest_filled_level_eV": -2.55, "dipole_D": -1.56, "next_configuration_eV": 0.4, "starts_tried": 21}, {"distance_Å": 2.0, "screening": 3.83e-05, "electrons": "43 σ, 48 π, 16 δ, 4 φ", "spin": 1, "S²": 0.77, "highest_filled_level_eV": -2.8, "dipole_D": -3.99, "next_configuration_eV": 0.17, "starts_tried": 20}, {"distance_Å": 2.2, "screening": -4.88e-05, "electrons": "43 σ, 48 π, 16 δ, 4 φ", "spin": 1, "S²": 0.77, "highest_filled_level_eV": -2.85, "dipole_D": -3.99, "spin_in_other_methods": {"Hartree–Fock": 3}, "next_configuration_eV": 0.27, "starts_tried": 20}, {"distance_Å": 2.4, "screening": -8.43e-05, "electrons": "44 σ, 47 π, 16 δ, 4 φ", "spin": 3, "S²": 4.04, "highest_filled_level_eV": -3.33, "dipole_D": -0.3, "spin_in_other_methods": {"LDA": 1, "ωB97M-V": 1, "CCSD(T)": 1}, "next_configuration_eV": 0.0, "starts_tried": 21}]}, "convergence_with_the_basis": [{"distance_Å": 0.5, "r²SCAN_eV": {"double_zeta": 3284.1, "triple_zeta": 3261.1, "quadruple_zeta": 3255.2}, "triple_over_quadruple_in_%": 0.2}, {"distance_Å": 0.9, "r²SCAN_eV": {"double_zeta": 356.0, "triple_zeta": 352.5, "quadruple_zeta": 350.2}, "triple_over_quadruple_in_%": 0.7}, {"distance_Å": 1.5, "r²SCAN_eV": {"double_zeta": 23.96, "triple_zeta": 23.9, "quadruple_zeta": 23.54}, "triple_over_quadruple_in_%": 1.5}, {"distance_Å": 1.8, "r²SCAN_eV": {"double_zeta": 4.993, "triple_zeta": 4.954, "quadruple_zeta": 4.863}, "triple_over_quadruple_in_%": 1.9}], "against_VASP": {"about": "How close VASP's PAW files can come. These are other runs than those above: r²SCAN without spin and with Fermi smearing of 0.3 eV, for the pair and its atoms, so that both codes treat spin and occupations alike. The values are free energies. VASP had its PBE-made files, a cubic box of 11 Å and the stated cutoff. Its error is against PySCF with all electrons, and includes those of its frozen cores, its overlapping spheres, its cutoff and its box, and that of PySCF's basis. The box's reached 3.5% in tests with Cs, at 3 eV. VASP's error is given as a percentage only where the all-electron repulsion is over 3 eV. A null is a run that didn't converge or finish, as VASP's may not where its spheres overlap far.", "values": [{"distance_Å": 1.1, "all_electrons_eV": 138.7, "VASP_eV": {"Y_sv and Hf at 400 eV": 50.72, "Y_sv and Hf_pv at 400 eV": 110.7, "Y_sv_GW and Hf_sv_GW at 900 eV": 144.2}, "error_in_%": {"Y_sv and Hf at 400 eV": -63.4, "Y_sv and Hf_pv at 400 eV": -20.2, "Y_sv_GW and Hf_sv_GW at 900 eV": 3.9}}, {"distance_Å": 1.2, "all_electrons_eV": 89.15, "VASP_eV": {"Y_sv and Hf at 400 eV": 33.67, "Y_sv and Hf_pv at 400 eV": 78.71, "Y_sv_GW and Hf_sv_GW at 900 eV": 95.97}, "error_in_%": {"Y_sv and Hf at 400 eV": -62.2, "Y_sv and Hf_pv at 400 eV": -11.7, "Y_sv_GW and Hf_sv_GW at 900 eV": 7.6}}, {"distance_Å": 1.3, "all_electrons_eV": 57.67, "VASP_eV": {"Y_sv and Hf at 400 eV": 24.05, "Y_sv and Hf_pv at 400 eV": 59.58, "Y_sv_GW and Hf_sv_GW at 900 eV": 63.08}, "error_in_%": {"Y_sv and Hf at 400 eV": -58.3, "Y_sv and Hf_pv at 400 eV": 3.3, "Y_sv_GW and Hf_sv_GW at 900 eV": 9.4}}, {"distance_Å": 1.4, "all_electrons_eV": 37.14, "VASP_eV": {"Y_sv and Hf at 400 eV": 18.11, "Y_sv and Hf_pv at 400 eV": 42.84, "Y_sv_GW and Hf_sv_GW at 900 eV": 40.69}, "error_in_%": {"Y_sv and Hf at 400 eV": -51.2, "Y_sv and Hf_pv at 400 eV": 15.4, "Y_sv_GW and Hf_sv_GW at 900 eV": 9.6}}, {"distance_Å": 1.5, "all_electrons_eV": 23.51, "VASP_eV": {"Y_sv and Hf at 400 eV": 13.04, "Y_sv and Hf_pv at 400 eV": 27.64, "Y_sv_GW and Hf_sv_GW at 900 eV": 25.61}, "error_in_%": {"Y_sv and Hf at 400 eV": -44.5, "Y_sv and Hf_pv at 400 eV": 17.6, "Y_sv_GW and Hf_sv_GW at 900 eV": 8.9}}, {"distance_Å": 1.6, "all_electrons_eV": 14.42, "VASP_eV": {"Y_sv and Hf at 400 eV": 8.692, "Y_sv and Hf_pv at 400 eV": 16.52, "Y_sv_GW and Hf_sv_GW at 900 eV": 15.58}, "error_in_%": {"Y_sv and Hf at 400 eV": -39.7, "Y_sv and Hf_pv at 400 eV": 14.6, "Y_sv_GW and Hf_sv_GW at 900 eV": 8.1}}, {"distance_Å": 1.8, "all_electrons_eV": 4.383, "VASP_eV": {"Y_sv and Hf at 400 eV": 2.806, "Y_sv and Hf_pv at 400 eV": 4.533, "Y_sv_GW and Hf_sv_GW at 900 eV": 4.657}, "error_in_%": {"Y_sv and Hf at 400 eV": -36.0, "Y_sv and Hf_pv at 400 eV": 3.4, "Y_sv_GW and Hf_sv_GW at 900 eV": 6.3}}, {"distance_Å": 2.0, "all_electrons_eV": 0.193, "VASP_eV": {"Y_sv and Hf at 400 eV": -0.161, "Y_sv and Hf_pv at 400 eV": 0.105, "Y_sv_GW and Hf_sv_GW at 900 eV": 0.185}}, {"distance_Å": 2.2, "all_electrons_eV": -1.452, "VASP_eV": {"Y_sv and Hf at 400 eV": -1.541, "Y_sv and Hf_pv at 400 eV": -1.486, "Y_sv_GW and Hf_sv_GW at 900 eV": -1.508}}, {"distance_Å": 2.4, "all_electrons_eV": -2.051, "VASP_eV": {"Y_sv and Hf at 400 eV": -2.091, "Y_sv and Hf_pv at 400 eV": -2.049, "Y_sv_GW and Hf_sv_GW at 900 eV": -2.087}}]}, "notes_on_the_results": {"doubts": ["At 1.6 Å MP2 is over 1.5 eV and over 10% from CCSD(T), so its second order isn't enough there."]}, "run_times": ["a free atom's levels in PySCF, in r²SCAN and then Hartree–Fock, to choose its frozen core, 2 runs (1 atoms): 4 to 20 s each on 16 vCPUs (AMD EPYC).", "all-electron runs of a free atom in PySCF: a search of its configurations in r²SCAN, and then LDA, PBE0, ωB97M-V, Hartree–Fock, MP2 and CCSD(T), 2 runs (1 atoms): 101 to 361 s each on 16 vCPUs (AMD EPYC).", "all-electron runs of the pair at each distance in PySCF: a search of its configurations in r²SCAN, and then LDA, PBE0, ωB97M-V, Hartree–Fock, MP2 and CCSD(T) (2 atoms): 26,459 s on 32 vCPUs (AMD EPYC).", "a search of the pair's configurations, in all-electron Hartree–Fock in PySCF (2 atoms): 10,743 s on 32 vCPUs (AMD EPYC).", "all-electron runs of a free atom in PySCF, from each high-spin filling of its s and d orbitals: r²SCAN, LDA, PBE0, ωB97M-V, Hartree–Fock, MP2 and CCSD(T), 2 runs (1 atoms): 120 to 365 s each on 16 vCPUs (AMD EPYC, Intel Xeon).", "all-electron r²SCAN single points without spin in PySCF, of the pair and its atoms (2 atoms): 575 s on 16 vCPUs (AMD EPYC)."]}